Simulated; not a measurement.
{"formula": "Fe12CoGe3", "space_group": "Pm-3m", "property": "electric field gradients and quadrupole couplings", "method": {"name": "r²SCAN", "program": "dft", "known_error": "In our tests on 74 crystals, none a known magnet or with a U, 83 quadrupole couplings lay typically 10% from the measured ones, but small ones can be far off, and in four salts with nearly degenerate d orbitals Fe's Mössbauer splittings were mostly 1.6 to 3 times too large."}, "notes": ["The gradients are for atoms at rest. Vzz is the tensor's principal value of largest size. A coupling is the size of eQVzz/h, for the isotope's tabulated quadrupole moment Q (Stone, IAEA, INDC(NDS)-0833, 2021). A site's number counts its element's sites in the structure's order.", "The gradients are those of the magnetic state, whose order, uneven filling of the orbitals or slight distortion can give a site a gradient or an asymmetry that the structure's symmetry forbids. Where it makes a site's atoms differ, the largest is given. An NQR line leaves out the hyperfine field of that order, which would split it.", "The remaining notes are on the crystal's structure and ground state.", "r²SCAN puts the magnetic metals Cr, Fe and Co too low in energy beside many of their compounds, so one that has been made can seem unstable, most of all where that element is among its competing phases.", "r²SCAN can give a metal moments that are too large, or that the real one lacks, and can choose the wrong order."], "caution": "Some of these results are doubtful; see the notes after them.", "structure": {"cell": {"a": 5.769}, "sites": [["Fe", "1a", 0, 0, 0], ["Fe", "3d", 0.5, 0, 0], ["Fe", "8g", 0.2476, 0.2476, 0.2476], ["Co", "1b", 0.5, 0.5, 0.5], ["Ge", "3c", 0, 0.5, 0.5]], "relaxed_in": "r²SCAN", "starting_structure": "a calculated one, made by putting other elements into a structure from the Materials Project or the Crystallography Open Database and relaxing it with the learned potential PET-OMat"}, "values": {"sites": {"Fe1": {"Vzz_1e21_V_per_m2": 0.0}, "Fe2": {"Vzz_1e21_V_per_m2": -4.02, "asymmetry": 0.0}, "Fe3": {"Vzz_1e21_V_per_m2": 0.48, "asymmetry": 0.0}, "Co": {"Vzz_1e21_V_per_m2": 0.0}, "Ge": {"Vzz_1e21_V_per_m2": 0.15, "asymmetry": 0.0, "Vzz_axis": "along ⟨100⟩", "isotope": "73Ge", "quadrupole_coupling_size_MHz": 0.704, "highest_NQR_line_MHz": 0.117}}}, "ground_state": {"method": "r²SCAN", "program": "dft", "energy_above_hull_meV_per_atom": 64, "magnetic_order": "ferromagnetic"}, "notes_on_the_results": {"notes": ["Among the atoms of Ge, Vzz lies along 3 different directions.", "By Löwdin's projections, Ge's p orbital along the axis of Vzz holds 1.19 electrons, and the two across it 1.15 each on average. These counts move charge from anions to cations, so they compare only between sites with like neighbours, and to about 0.03 electron. In our tests an imbalance of under 0.2 electron followed the gradient poorly.", "At Fe2 and Fe3, a coarser mesh of k-points may change the gradient by up to a quarter, or by 0.04 × 10²¹ V/m² where it is small."]}, "run_times": {"this_property": ["r²SCAN single point with electric field gradients, 2 runs (16 atoms, spin-polarised): 27 s (500 k-points) and 44 s (11×11×11 k-mesh) on 16 vCPUs (AMD EPYC).", "r²SCAN single point (16 atoms, 500 k-points, spin-polarised): 29 s on 16 vCPUs (AMD EPYC).", "Together these used 27 vCPU-minutes."]}}